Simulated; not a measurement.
{"formula": "Y3Zn3In2", "space_group": "Cmcm", "property": "electric field gradients and quadrupole couplings", "method": {"name": "r²SCAN", "program": "dft", "known_error": "In our tests on 74 crystals, none a known magnet or with a U, 83 quadrupole couplings lay typically 10% from the measured ones, but small ones can be far off, and in four salts with nearly degenerate d orbitals Fe's Mössbauer splittings were mostly 1.6 to 3 times too large."}, "notes": ["The gradients are for atoms at rest. Vzz is the tensor's principal value of largest size. A coupling is the size of eQVzz/h, for the isotope's tabulated quadrupole moment Q (Stone, IAEA, INDC(NDS)-0833, 2021). A site's number counts its element's sites in the structure's order.", "Spin–orbit coupling is left out, which can move the gradients at and beside In. In our tests it moved some heavy elements' by next to nothing, and Bi's in Bi₂Se₃ by over half.", "The gradients are those of the magnetic state, whose order, uneven filling of the orbitals or slight distortion can give a site a gradient or an asymmetry that the structure's symmetry forbids. Where it makes a site's atoms differ, the largest is given. An NQR line leaves out the hyperfine field of that order, which would split it."], "caution": "Some of these results are doubtful; see the notes after them.", "values": {"sites": {"Y1": {"Vzz_1e21_V_per_m2": 3.49, "asymmetry": 0.03}, "Y2": {"Vzz_1e21_V_per_m2": 3.66, "asymmetry": 0.74}, "Zn1": {"Vzz_1e21_V_per_m2": 3.15, "asymmetry": 0.36, "isotope": "67Zn", "quadrupole_coupling_size_MHz": 9.28, "highest_NQR_line_MHz": 2.72}, "Zn2": {"Vzz_1e21_V_per_m2": 1.81, "asymmetry": 0.02, "isotope": "67Zn", "quadrupole_coupling_size_MHz": 5.35, "highest_NQR_line_MHz": 1.61}, "In": {"Vzz_1e21_V_per_m2": 7.42, "asymmetry": 0.63, "Vzz_axis": "at 79° to its shortest bond (to Zn)", "isotope": "115In", "quadrupole_coupling_size_MHz": 138, "highest_NQR_line_MHz": 22.3}}}, "structure": {"cell": {"a": 4.433, "b": 11.198, "c": 14.702}, "sites": [["Y", "4c", 0, 0.1377, 0.25], ["Y", "8f", 0, 0.4229, 0.1154], ["Zn", "4c", 0, 0.855, 0.25], ["Zn", "8f", 0, 0.1, 0.037], ["In", "8f", 0, 0.2881, 0.5947]], "relaxed_in": "r²SCAN", "starting_structure": "a guess, made by putting other elements into a known structure and scaling its cell"}, "ground_state": {"method": "r²SCAN", "program": "dft", "energy_above_hull_meV_per_atom": 56, "magnetic_order": "ferromagnetic", "kind_of_order_is_decided_in_this_method": false}, "notes_on_the_results": {"notes": ["By Löwdin's projections, In's p orbital along the axis of Vzz holds 0.94 electrons, and the two across it 1.05 each on average. These counts move charge from anions to cations, so they compare only between sites with like neighbours, and to about 0.03 electron. In our tests an imbalance of under 0.2 electron followed the gradient poorly.", "At Y1, Y2, Zn1 and Zn2, a coarser mesh of k-points may change the gradient by up to a quarter, or by 0.04 × 10²¹ V/m² where it is small.", "The remaining notes are on the crystal's structure and ground state.", "The magnetic order is undecided, since a rougher run with opposed spins, which are slight within the atomic spheres, ended near or below parallel spins and wasn't followed up. DFT often gives a metal weak moments that the real one lacks, so this one's may not be real."]}, "run_times": {"this_property": ["r²SCAN single point with electric field gradients, 2 runs (16 atoms, spin-polarised): 34 s (288 k-points) and 2.3 min (480 k-points) on 16 vCPUs.", "r²SCAN single point (16 atoms, 288 k-points, spin-polarised): 71 s on 16 vCPUs (Intel Xeon).", "Together these used 65 vCPU-minutes."]}}